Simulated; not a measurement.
{"formula": "Au3NbTe2Se2", "space_group": "Cmm2", "property": "Pockels effect", "method": {"name": "r²SCAN perturbation theory for χ⁽²⁾, the Raman tensors and the Born charges, and r²SCAN+rVV10 finite displacements for the vibrations at Γ, in a clamped cell at 0 K and at low optical frequency", "program": "The DFT code, with our own scripts for combining those by Veithen, Gonze and Ghosez's formula", "known_error": "In our tests on three crystals whose gaps in r²SCAN are under 1.5 eV, CdSe's r was 0.9 times the measured one, GaAs's 1.4 times, and CuCl's had the wrong sign."}, "notes": ["r is in Voigt's notation, with x, y and z along a, b and c. Symmetry gives the entries that aren't listed, and all change sign in the inverted crystal.", "Each largest value is over all polarisations of the light and directions of the field. The field's sense, which isn't given, is the one that makes r positive, and its parts' signs follow that.", "A field E changes the refractive index n by −n³rE/2.", "A direction in square brackets is a lattice vector's.", "The values leave out spin–orbit coupling.", "The remaining notes are on the crystal's structure and ground state.", "Without spin–orbit coupling, a narrow gap in r²SCAN+rVV10 of a compound of Sb, Te, Hg or Tl can be too wide as well as too narrow."], "values": {"largest_r_pm_per_V": 2.46, "largest_n3r_pm_per_V": 67.2, "largest_n3r_over_the_permittivity_along_the_field_pm_per_V": 6.73, "of_the_largest_r": {"light_polarised": "along [011]", "field": "at θ = 63° from z and φ = 90° from x", "electrons_part_pm_per_V": 1.77, "ions_part_pm_per_V": 0.68, "clamped_permittivity_along_the_field": 10.0, "vibrations_that_give_most": [{"frequency_cm-1": 94, "part_pm_per_V": 0.68, "kinetic_energy": "38% on Se, 31% on Nb and 31% on Au"}, {"frequency_cm-1": 103, "part_pm_per_V": 0.15, "kinetic_energy": "39% on Au, 24% on Nb, 23% on Te and 13% on Se"}, {"frequency_cm-1": 75, "part_pm_per_V": -0.14, "kinetic_energy": "90% on Au"}]}, "r_pm_per_V": {"r42": 2.35, "r23": 2.08, "r13": -1.33, "r33": -0.97, "r51": -0.51}, "electrons_parts_pm_per_V": {"r42": 1.76, "r23": 1.68, "r13": -0.01, "r33": -1.49, "r51": -0.01}, "ions_parts_pm_per_V": {"r42": 0.58, "r23": 0.4, "r13": -1.32, "r33": 0.52, "r51": -0.51}, "refractive_indices_for_light_polarised": {"along a": 3.057, "along b": 3.037, "along c": 2.968}}, "structure": {"cell": {"a": 8.468, "b": 8.817, "c": 6.085}, "sites": [["Au", "2a", 0, 0, 0], ["Au", "4c", 0.25, 0.25, 0.4862], ["Nb", "2a", 0, 0, 0.495], ["Te", "4d", 0.2668, 0, 0.2345], ["Se", "4e", 0, 0.2304, 0.7309]], "relaxed_in": "r²SCAN+rVV10", "starting_structure": "a calculated one from the Open Quantum Materials Database"}, "ground_state": {"method": "r²SCAN+rVV10", "program": "dft", "energy_above_hull_meV_per_atom": 129, "magnetic_order": "none"}, "notes_on_the_results": {"notes": ["The electrons' response keeps r²SCAN's own gap, which is about 1.1 eV on its k-mesh, though a mesh can miss the band edges. The cell is clamped, as above its acoustic resonances, so the part that a piezoelectric strain adds is left out.", "The product n³r is largest for about the same light and field as r.", "The ratio of n³r to the clamped permittivity along the field is largest for about the same light and field as r."]}, "run_times": {"this_property": ["r²SCAN DFPT Raman tensors and χ⁽²⁾ with their ground state (8 atoms, 4×4×4 k-mesh, 8×8×8 k-mesh for the density and further k-points of its own for the field's response): 8.0 min on 16 vCPUs (Intel Xeon).", "r²SCAN+rVV10 finite-difference Γ-point phonons with their ground state (8 atoms, 96 k-points): 90 s on 16 vCPUs (Intel Xeon).", "r²SCAN DFPT permittivity and Born charges with their ground state (8 atoms, 96 k-points, further k-points of its own for the field's response): 99 s on 16 vCPUs (Intel Xeon).", "Together these used 3.0 vCPU-hours."]}}